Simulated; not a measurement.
{"series": "Core levels after adsorption of HNEt2 on hydroxylated amorphous oxides", "what_changes": "the oxide", "about": "These values are gathered from the members' own records, and the series may have further members that aren't given here. A pair of members is compared in the methods that have both. The methods disagree on it if two put it in opposite orders, each by more than any stated margin, and it's otherwise too close to tell if one is within that margin. Signs are counted likewise. A percentage is null where the mean size is within the margin. Agreement between methods doesn't show that they're right.", "quantities": [{"quantity": "N 1s binding energy from the clean face's vacuum level, in eV", "methods_and_checks": ["Plane-wave PAW DFT in VASP 6.6.1, as the difference of total energies with and without a core hole, corrected on a surface for the hole's periodic images. Each functional takes the same structure, which r²SCAN+rVV10 in our DFT code relaxed, mostly from a learned potential's proposal. Each element's binding energies are tied to one measured line, so the functionals' agreement on their size shows little, and it's their changes between members that test them. The runs have a frozen core, and on our test molecules r²SCAN's 2p shifts of Al, Si, P and S were on average 6 to 7% larger than all-electron PySCF's, by up to 0.6 eV, and some metals' were off by as large a share or more. A small shift whose initial- and final-state parts nearly cancel can be off by a larger one. A member with unlike atoms of an element gives the sort that its note names. Unless the quantity names an element, that atom can be of another element from one member to the next, as the one that binds comes first. Outside metals each face has its own zero, its vacuum level, so a change of binding energy between faces includes that of their potentials, and spectra wouldn't show it as it stands. Members can differ in their site and coverage, and their own records have the known errors."], "members": [{"member": "amorphous Al₂O₃ with 7.2 OH per nm²", "note": "1s of N in HNEt2, bonded to H and 2 C, and to Al of the surface", "r²SCAN": 405.64, "HSE06": 405.74, "PBEsol": 405.67}, {"member": "amorphous SiO₂ with 4.1 OH per nm²", "note": "1s of N in HNEt2 (which has no bond to the surface), bonded to H and 2 C; its sort is unchecked against measurements", "r²SCAN": 405.09, "HSE06": 405.12, "PBEsol": 405.15}, {"member": "amorphous HfO₂ with 6.7 OH per nm²", "note": "1s of N in HNEt2, bonded to H and 2 C, and to Hf of the surface; its sort is unchecked against measurements", "r²SCAN": 404.31, "HSE06": 404.4, "PBEsol": 404.33}], "agreement": {"margin": 0.1, "all methods": {"on_each_member's_sign": {"agree": 3, "disagree": 0}, "on_each_pair's_order": {"agree": 3, "disagree": 0}}, "HSE06 against r²SCAN": {"on_each_member's_sign": {"agree": 3, "disagree": 0}, "on_each_pair's_order": {"agree": 3, "disagree": 0}, "mean_difference": 0.0733, "mean_absolute_difference_as_percent_of_the_mean_size": 0.0, "mean_absolute_difference_in_changes_between_members_as_percent_of_their_mean_size": 5.3}, "PBEsol against r²SCAN": {"on_each_member's_sign": {"agree": 3, "disagree": 0}, "on_each_pair's_order": {"agree": 3, "disagree": 0}, "mean_difference": 0.0367, "mean_absolute_difference_as_percent_of_the_mean_size": 0.0, "mean_absolute_difference_in_changes_between_members_as_percent_of_their_mean_size": 3.0}}}, {"quantity": "shift from free HNEt2's N bonded to H and 2 C, in eV", "methods_and_checks": ["Plane-wave PAW DFT in VASP 6.6.1, as the difference of total energies with and without a core hole, corrected on a surface for the hole's periodic images. Each functional takes the same structure, which r²SCAN+rVV10 in our DFT code relaxed, mostly from a learned potential's proposal. Each element's binding energies are tied to one measured line, so the functionals' agreement on their size shows little, and it's their changes between members that test them. The runs have a frozen core, and on our test molecules r²SCAN's 2p shifts of Al, Si, P and S were on average 6 to 7% larger than all-electron PySCF's, by up to 0.6 eV, and some metals' were off by as large a share or more. A small shift whose initial- and final-state parts nearly cancel can be off by a larger one. A member with unlike atoms of an element gives the sort that its note names. Unless the quantity names an element, that atom can be of another element from one member to the next, as the one that binds comes first. Outside metals each face has its own zero, its vacuum level, so a change of binding energy between faces includes that of their potentials, and spectra wouldn't show it as it stands. Members can differ in their site and coverage, and their own records have the known errors."], "members": [{"member": "amorphous Al₂O₃ with 7.2 OH per nm²", "note": "1s of N in HNEt2, bonded to H and 2 C, and to Al of the surface; counted from free HNEt2's N bonded to H and 2 C", "r²SCAN": 1.2, "HSE06": 1.27, "PBEsol": 1.13}, {"member": "amorphous SiO₂ with 4.1 OH per nm²", "note": "1s of N in HNEt2 (which has no bond to the surface), bonded to H and 2 C; counted from free HNEt2's N bonded to H and 2 C; its sort is unchecked against measurements", "r²SCAN": 0.65, "HSE06": 0.65, "PBEsol": 0.61}, {"member": "amorphous HfO₂ with 6.7 OH per nm²", "note": "1s of N in HNEt2, bonded to H and 2 C, and to Hf of the surface; counted from free HNEt2's N bonded to H and 2 C; its sort is unchecked against measurements", "r²SCAN": -0.13, "HSE06": -0.07, "PBEsol": -0.21}], "agreement": {"margin": 0.1, "all methods": {"on_each_member's_sign": {"agree": 2, "disagree": 0, "too_close_to_tell": 1}, "on_each_pair's_order": {"agree": 3, "disagree": 0}}, "HSE06 against r²SCAN": {"on_each_member's_sign": {"agree": 2, "disagree": 0, "too_close_to_tell": 1}, "on_each_pair's_order": {"agree": 3, "disagree": 0}, "mean_difference": 0.0433, "mean_absolute_difference_as_percent_of_the_mean_size": 6.6, "mean_absolute_difference_in_changes_between_members_as_percent_of_their_mean_size": 5.3}, "PBEsol against r²SCAN": {"on_each_member's_sign": {"agree": 3, "disagree": 0}, "on_each_pair's_order": {"agree": 3, "disagree": 0}, "mean_difference": -0.0633, "mean_absolute_difference_as_percent_of_the_mean_size": 9.6, "mean_absolute_difference_in_changes_between_members_as_percent_of_their_mean_size": 3.0}}}, {"quantity": "C 1s binding energy from the clean face's vacuum level, in eV", "methods_and_checks": ["Plane-wave PAW DFT in VASP 6.6.1, as the difference of total energies with and without a core hole, corrected on a surface for the hole's periodic images. Each functional takes the same structure, which r²SCAN+rVV10 in our DFT code relaxed, mostly from a learned potential's proposal. Each element's binding energies are tied to one measured line, so the functionals' agreement on their size shows little, and it's their changes between members that test them. The runs have a frozen core, and on our test molecules r²SCAN's 2p shifts of Al, Si, P and S were on average 6 to 7% larger than all-electron PySCF's, by up to 0.6 eV, and some metals' were off by as large a share or more. A small shift whose initial- and final-state parts nearly cancel can be off by a larger one. A member with unlike atoms of an element gives the sort that its note names. Unless the quantity names an element, that atom can be of another element from one member to the next, as the one that binds comes first. Outside metals each face has its own zero, its vacuum level, so a change of binding energy between faces includes that of their potentials, and spectra wouldn't show it as it stands. Members can differ in their site and coverage, and their own records have the known errors."], "members": [{"member": "amorphous Al₂O₃ with 7.2 OH per nm²", "note": "1s of C in HNEt2, bonded to 2 H, N and C", "r²SCAN": 291.53, "HSE06": 291.59, "PBEsol": 291.47}, {"member": "amorphous SiO₂ with 4.1 OH per nm²", "note": "1s of C in HNEt2 (which has no bond to the surface), bonded to 2 H, N and C; its sort is unchecked against measurements", "r²SCAN": 291.13, "HSE06": 291.16, "PBEsol": 291.11}, {"member": "amorphous HfO₂ with 6.7 OH per nm²", "note": "1s of C in HNEt2, bonded to 2 H, N and C; its sort is unchecked against measurements", "r²SCAN": 290.36, "HSE06": 290.43, "PBEsol": 290.29}], "agreement": {"margin": 0.1, "all methods": {"on_each_member's_sign": {"agree": 3, "disagree": 0}, "on_each_pair's_order": {"agree": 3, "disagree": 0}}, "HSE06 against r²SCAN": {"on_each_member's_sign": {"agree": 3, "disagree": 0}, "on_each_pair's_order": {"agree": 3, "disagree": 0}, "mean_difference": 0.0533, "mean_absolute_difference_as_percent_of_the_mean_size": 0.0, "mean_absolute_difference_in_changes_between_members_as_percent_of_their_mean_size": 3.4}, "PBEsol against r²SCAN": {"on_each_member's_sign": {"agree": 3, "disagree": 0}, "on_each_pair's_order": {"agree": 3, "disagree": 0}, "mean_difference": -0.05, "mean_absolute_difference_as_percent_of_the_mean_size": 0.0, "mean_absolute_difference_in_changes_between_members_as_percent_of_their_mean_size": 4.3}}}, {"quantity": "shift from free HNEt2's C bonded to 2 H, N and C, in eV", "methods_and_checks": ["Plane-wave PAW DFT in VASP 6.6.1, as the difference of total energies with and without a core hole, corrected on a surface for the hole's periodic images. Each functional takes the same structure, which r²SCAN+rVV10 in our DFT code relaxed, mostly from a learned potential's proposal. Each element's binding energies are tied to one measured line, so the functionals' agreement on their size shows little, and it's their changes between members that test them. The runs have a frozen core, and on our test molecules r²SCAN's 2p shifts of Al, Si, P and S were on average 6 to 7% larger than all-electron PySCF's, by up to 0.6 eV, and some metals' were off by as large a share or more. A small shift whose initial- and final-state parts nearly cancel can be off by a larger one. A member with unlike atoms of an element gives the sort that its note names. Unless the quantity names an element, that atom can be of another element from one member to the next, as the one that binds comes first. Outside metals each face has its own zero, its vacuum level, so a change of binding energy between faces includes that of their potentials, and spectra wouldn't show it as it stands. Members can differ in their site and coverage, and their own records have the known errors."], "members": [{"member": "amorphous Al₂O₃ with 7.2 OH per nm²", "note": "1s of C in HNEt2, bonded to 2 H, N and C; counted from free HNEt2's C bonded to 2 H, N and C", "r²SCAN": 0.28, "HSE06": 0.32, "PBEsol": 0.18}, {"member": "amorphous SiO₂ with 4.1 OH per nm²", "note": "1s of C in HNEt2 (which has no bond to the surface), bonded to 2 H, N and C; counted from free HNEt2's C bonded to 2 H, N and C; its sort is unchecked against measurements", "r²SCAN": -0.12, "HSE06": -0.11, "PBEsol": -0.18}, {"member": "amorphous HfO₂ with 6.7 OH per nm²", "note": "1s of C in HNEt2, bonded to 2 H, N and C; counted from free HNEt2's C bonded to 2 H, N and C; its sort is unchecked against measurements", "r²SCAN": -0.89, "HSE06": -0.84, "PBEsol": -1.0}], "agreement": {"margin": 0.1, "all methods": {"on_each_member's_sign": {"agree": 3, "disagree": 0}, "on_each_pair's_order": {"agree": 3, "disagree": 0}}, "HSE06 against r²SCAN": {"on_each_member's_sign": {"agree": 3, "disagree": 0}, "on_each_pair's_order": {"agree": 3, "disagree": 0}, "mean_difference": 0.0333, "mean_absolute_difference_as_percent_of_the_mean_size": 7.8, "mean_absolute_difference_in_changes_between_members_as_percent_of_their_mean_size": 3.4}, "PBEsol against r²SCAN": {"on_each_member's_sign": {"agree": 3, "disagree": 0}, "on_each_pair's_order": {"agree": 3, "disagree": 0}, "mean_difference": -0.09, "mean_absolute_difference_as_percent_of_the_mean_size": 20.9, "mean_absolute_difference_in_changes_between_members_as_percent_of_their_mean_size": 4.3}}}, {"quantity": "shift from free HNEt2's C bonded to 3 H and C, in eV", "methods_and_checks": ["Plane-wave PAW DFT in VASP 6.6.1, as the difference of total energies with and without a core hole, corrected on a surface for the hole's periodic images. Each functional takes the same structure, which r²SCAN+rVV10 in our DFT code relaxed, mostly from a learned potential's proposal. Each element's binding energies are tied to one measured line, so the functionals' agreement on their size shows little, and it's their changes between members that test them. The runs have a frozen core, and on our test molecules r²SCAN's 2p shifts of Al, Si, P and S were on average 6 to 7% larger than all-electron PySCF's, by up to 0.6 eV, and some metals' were off by as large a share or more. A small shift whose initial- and final-state parts nearly cancel can be off by a larger one. A member with unlike atoms of an element gives the sort that its note names. Unless the quantity names an element, that atom can be of another element from one member to the next, as the one that binds comes first. Outside metals each face has its own zero, its vacuum level, so a change of binding energy between faces includes that of their potentials, and spectra wouldn't show it as it stands. Members can differ in their site and coverage, and their own records have the known errors."], "members": [{"member": "amorphous Al₂O₃ with 7.2 OH per nm²", "note": "1s of C in HNEt2, bonded to 3 H and C; counted from free HNEt2's C bonded to 3 H and C", "r²SCAN": -0.17, "HSE06": -0.14, "PBEsol": -0.25}, {"member": "amorphous SiO₂ with 4.1 OH per nm²", "note": "1s of C in HNEt2 (which has no bond to the surface), bonded to 3 H and C; counted from free HNEt2's C bonded to 3 H and C; its sort is unchecked against measurements", "r²SCAN": -0.46, "HSE06": -0.46, "PBEsol": -0.52}, {"member": "amorphous HfO₂ with 6.7 OH per nm²", "note": "1s of C in HNEt2, bonded to 3 H and C; counted from free HNEt2's C bonded to 3 H and C; its sort is unchecked against measurements", "r²SCAN": -0.88, "HSE06": -0.86, "PBEsol": -0.98}], "agreement": {"margin": 0.1, "all methods": {"on_each_member's_sign": {"agree": 3, "disagree": 0}, "on_each_pair's_order": {"agree": 3, "disagree": 0}}, "HSE06 against r²SCAN": {"on_each_member's_sign": {"agree": 3, "disagree": 0}, "on_each_pair's_order": {"agree": 3, "disagree": 0}, "mean_difference": 0.0167, "mean_absolute_difference_as_percent_of_the_mean_size": 3.3, "mean_absolute_difference_in_changes_between_members_as_percent_of_their_mean_size": 4.2}, "PBEsol against r²SCAN": {"on_each_member's_sign": {"agree": 3, "disagree": 0}, "on_each_pair's_order": {"agree": 3, "disagree": 0}, "mean_difference": -0.08, "mean_absolute_difference_as_percent_of_the_mean_size": 15.9, "mean_absolute_difference_in_changes_between_members_as_percent_of_their_mean_size": 5.6}}}, {"quantity": "shift from the substrate's own line, of a surface atom that the species has changed, in eV", "methods_and_checks": ["Plane-wave PAW DFT in VASP 6.6.1, as the difference of total energies with and without a core hole, corrected on a surface for the hole's periodic images. Each functional takes the same structure, which r²SCAN+rVV10 in our DFT code relaxed, mostly from a learned potential's proposal. Each element's binding energies are tied to one measured line, so the functionals' agreement on their size shows little, and it's their changes between members that test them. The runs have a frozen core, and on our test molecules r²SCAN's 2p shifts of Al, Si, P and S were on average 6 to 7% larger than all-electron PySCF's, by up to 0.6 eV, and some metals' were off by as large a share or more. A small shift whose initial- and final-state parts nearly cancel can be off by a larger one. A member with unlike atoms of an element gives the sort that its note names. Unless the quantity names an element, that atom can be of another element from one member to the next, as the one that binds comes first. Outside metals each face has its own zero, its vacuum level, so a change of binding energy between faces includes that of their potentials, and spectra wouldn't show it as it stands. Members can differ in their site and coverage, and their own records have the known errors."], "members": [{"member": "amorphous Al₂O₃ with 7.2 OH per nm²", "note": "2p3/2 of surface Al bonded to 5 O, and to N of the species", "r²SCAN": 0.59, "HSE06": 0.61, "PBEsol": 0.55}, {"member": "amorphous HfO₂ with 6.7 OH per nm²", "note": "4f7/2 of surface Hf bonded to 6 O, and to N of the species; its sort is unchecked against measurements", "r²SCAN": 0.21, "HSE06": 0.23, "PBEsol": 0.18}], "agreement": {"margin": 0.1, "all methods": {"on_each_member's_sign": {"agree": 2, "disagree": 0}, "on_each_pair's_order": {"agree": 1, "disagree": 0}}, "HSE06 against r²SCAN": {"on_each_member's_sign": {"agree": 2, "disagree": 0}, "on_each_pair's_order": {"agree": 1, "disagree": 0}, "mean_difference": 0.02, "mean_absolute_difference_as_percent_of_the_mean_size": 5.0, "mean_absolute_difference_in_changes_between_members_as_percent_of_their_mean_size": 0.0}, "PBEsol against r²SCAN": {"on_each_member's_sign": {"agree": 2, "disagree": 0}, "on_each_pair's_order": {"agree": 1, "disagree": 0}, "mean_difference": -0.035, "mean_absolute_difference_as_percent_of_the_mean_size": 8.7, "mean_absolute_difference_in_changes_between_members_as_percent_of_their_mean_size": 2.6}}}]}